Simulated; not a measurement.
{"molecule": "TeO2(OH)", "what": "The cross section and rate for the ionisation of hydroxodioxotellurium by electrons, with its polarisability, in the gas", "formula": "HO3Te", "ligands": {"OH": "hydroxo"}, "about": "Each species is calculated as one molecule in vacuum, in its lowest form found. Molecules are chosen to fill series, and some have never been made.", "series": ["The ions of MO2(OH), in the gas", "The ions of TeO2X, in the gas", "The ions of TeOₙ(OH), in the gas", "The ions of TeO2(OH)ₙ, in the gas"], "method": {"structure": "The lowest form found of the neutral, a doublet, from starts that the learned potential OrbMol-v2 proposed. It was relaxed in ωB97X-D3(BJ), in PySCF.", "cross_section": "The binary-encounter-Bethe (BEB) model of Kim and Rudd (Phys. Rev. A 50, 3954), a formula with no fitted constant, on the binding and kinetic energies of Hartree–Fock orbitals from PySCF 2.15.1. Those are in def2-TZVP. The level with the largest share (82%) of the orbital that ωB97X-D3(BJ)'s ion lacks is moved to ωB97M-V's vertical ionisation energy, as is any that lies above that, and the others keep Hartree–Fock's energies, which are often too deep. The rates depend strongly on those levels, so they're rougher than the peak. It's the total over all the ions that a collision gives, but leaves out excitation followed by autoionisation. Orbitals of like energies are listed together. Atoms beyond Ne have that basis uncontracted, and SBKJC core potentials, after Huo and Kim (Chem. Phys. Lett. 319, 576). Ionisation from those cores is left out.", "on_G₀W₀'s_levels": "The same sum, on ωB97X-D3(BJ)'s orbitals in that basis, with their binding energies from PySCF's G₀W₀ (density-fitted, by analytic continuation), and with no level moved. Each estimates a band of the photoelectron spectrum, without spin–orbit coupling, though beyond about 20 eV a real band often breaks up into satellites. Levels that DFT puts deeper than 40 eV only keep DFT's energies, and are marked so. A level's make-up is Löwdin's, in the free atoms' orbitals. Each spin has levels of its own, which only roughly stand for the ion's multiplets.", "dipole_and_polarisability": "ωB97M-V without its VV10 term, in PySCF, with all electrons in x2c-TZVPPall and diffuse functions. The polarisability is the electronic part alone, from the dipole in small static fields."}, "checks_against_measurements": ["On 13 measured peak cross sections of main-group molecules (etchants, CO2 and halides of Si, Ga, Ge and Sn), BEB on Hartree–Fock's levels is off by a mean of 1.54 Å² (20.6%), and it misses the limits that were set beforehand (20% in values, 50% in their differences, and 85% of those with the right sign). Its mean signed error is -9.8%, and its largest is 3.71 Å². Its differences between related molecules are 38% off, and 10 of the 11 that are clearly not zero have the right sign. On those 13, BEB on G₀W₀'s levels is off by 22.7%, and misses the limits too. On 7 more (alcohols, oxides of nitrogen and C2H2), which are too few to judge, the two are off by 12.5% and 20.6%, or 16.1% and 19.5% with a rough value for SiMe4.", "The rates, and the cross sections away from the peak, aren't checked.", "On 240 measured photoelectron bands up to 20 eV, of 50 small closed-shell molecules with no metal (matched in order), G₀W₀ is off by a mean of 0.24 eV (1.6%) and at most 1.0 eV, which passes the limit of 3% that was set beforehand. On 58 measured first bands of closed shells, many with heavy atoms, G₀W₀ is off by a mean of 0.15 eV (1.3%) and at most 0.5 eV, which passes the limit of 3% that was set beforehand. Radicals' aren't checked.", "On 16 measured polarisabilities (of hydrides, halides, three metallocenes and OsO4), ωB97M-V is off by a mean of 0.31 Å³ (3.6%), which passes the limit of 6% that was set beforehand, as do its trends. It had no case like this one, so this counts as unchecked."], "vertical_ionisation_energy_eV": {"ωB97M-V": 10.6, "PBE0-D3(BJ)": 10.51, "r²SCAN-D4": 10.51, "B2GP-PLYP-D3(BJ)": 10.77, "CCSD(T)": 10.77}, "Hartree–Fock_orbitals_[binding_eV,kinetic_eV,electrons]": [[11.8, 48.0, 1, "moved to the ionisation energy"], [11.9, 48.5, 1], [12.7, 58.1, 2], [13.5, 49.6, 2], [14.3, 62.1, 1], [14.5, 54.5, 1], [14.8, 60.8, 1], [15.2, 56.5, 1], [16.4, 49.1, 2], [16.9, 53.2, 2], [18.8, 62.1, 1], [18.9, 52.9, 2], [22.7, 37.5, 2], [33.1, 75.1, 1], [34.5, 69.3, 2], [37.4, 70.9, 2], [38.2, 71.9, 1], [560.4, 794.6, 6]], "BEB_cross_section_Å²": {"12 eV": 0.0651, "15 eV": 0.526, "20 eV": 1.95, "30 eV": 4.45, "50 eV": 6.86, "70 eV": 7.68, "100 eV": 7.83, "200 eV": 6.65, "500 eV": 4.11, "1000 eV": 2.54}, "its_peak": {"eV": 90, "Å²": 7.85}, "BEB_rate_coefficient_for_Maxwellian_electrons_m³_per_s": {"kT = 2 eV": {"value": 7.9e-17, "with_the_methods'_highest_and_lowest_ionisation_energies": [7.6e-17, 8.1e-17]}, "kT = 3 eV": {"value": 8.4e-16, "with_the_methods'_highest_and_lowest_ionisation_energies": [8.2e-16, 8.5e-16]}, "kT = 5 eV": {"value": 6.9e-15, "with_the_methods'_highest_and_lowest_ionisation_energies": [6.8e-15, 6.9e-15]}, "kT = 10 eV": {"value": 4.3e-14, "with_the_methods'_highest_and_lowest_ionisation_energies": [4.3e-14, 4.3e-14]}}, "on_G₀W₀'s_levels": {"G₀W₀_levels_[binding_eV,kinetic_eV,electrons,make-up]": [[10.8, 56.4, 2, "83% O 2p"], [11.2, 60.6, 2, "96% O 2p"], [12.4, 52.8, 1, "71% O 2p"], [12.4, 63.3, 1, "97% O 2p"], [12.6, 47.4, 1, "65% O 2p, 23% Te 5p"], [12.9, 60.9, 2, "96% O 2p"], [13.3, 60.1, 1, "95% O 2p"], [14.6, 44.0, 1, "66% O 2p, 26% Te 5p"], [14.8, 51.8, 2, "78% O 2p"], [15.1, 50.6, 1, "73% O 2p"], [15.5, 58.0, 1, "86% O 2p"], [17.2, 52.1, 2, "66% O 2p"], [20.6, 39.3, 2, "39% Te 5s, 34% O 2p"], [28.5, 76.7, 1, "85% O 2s"], [29.1, 72.9, 1, "79% O 2s"], [29.8, 67.8, 1, "74% O 2s"], [31.3, 77.4, 1, "84% O 2s"], [32.3, 64.3, 2, "68% O 2s"], [523.8, 793.9, 6, "100% O 1s", "DFT's"]], "BEB_cross_section_Å²": {"12 eV": 0.137, "15 eV": 0.946, "20 eV": 2.84, "30 eV": 5.66, "50 eV": 8.33, "70 eV": 9.14, "100 eV": 9.2, "200 eV": 7.69, "500 eV": 4.71, "1000 eV": 2.9}, "its_peak": {"eV": 86, "Å²": 9.26}, "BEB_rate_coefficient_for_Maxwellian_electrons_m³_per_s": {"kT = 2 eV": 1.3e-16, "kT = 3 eV": 1.3e-15, "kT = 5 eV": 9.9e-15, "kT = 10 eV": 5.6e-14}, "agreement": "Its first level, at 10.79 eV, is 2% above ωB97M-V's vertical ionisation energy. Its peak is 18% above that on Hartree–Fock's levels, and its rate at kT = 3 eV is 57% above theirs."}, "in_ωB97M-V": {"dipole_moment_D": 2.71, "mean_polarisability_Å³": 7.13}, "atoms_in_ωB97X-D3(BJ)_Å": "Te 0.000 0.000 0.000; O -1.787 -0.324 0.666; O 0.639 1.012 1.309; O -0.434 1.316 -1.323; H -0.490 2.188 -0.907", "run_times": ["ωB97X-D3(BJ) relaxations of a neutral species, with its vibrations, and its single points in four functionals and with spin–orbit coupling, and its ions at that structure, its Hartree–Fock orbitals and its dipole in small fields, in PySCF (5 atoms): 617 s on 4 vCPUs (AMD EPYC).", "ωB97X-D3(BJ) single points of a neutral and its cation, with the neutral's Hartree–Fock orbitals and G0W0 levels, in PySCF (5 atoms): 38 s on 4 vCPUs (AMD EPYC)."]}